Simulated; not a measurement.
{"property": "formation energy and charge levels of a defect in a 2D semiconductor or insulator", "host": "monolayer PtSe₂ (1T)", "formula": "PtSe2", "defect": "vanadium (V) on a site of Pt beside a vacancy on a site of Se", "symbol": "V_Pt–v_Se", "series": ["Atoms on a site of Pt, beside a vacancy on a site of Se, in monolayer PtSe₂, with what is put in changing", "Monolayers with V on the site of a cation beside a vacancy on the site of an anion, with the host changing"], "method": "Plane-wave PAW DFT in our DFT code, on a free-standing monolayer that repeats only in its plane, with no symmetry and no vibrations. r²SCAN+rVV10 made 72 rough relaxations in a cell of 36 sites at one k-point, from different sites, remade bonds, random moves and net spins, and from the lowest neutral shapes among 120 relaxations in a learned potential. The search had no starts from the learned potential PET-MAD. In 3,051 other cases its starts gave a neutral form over 0.1 eV (4% of a typical gap) below the other first starts' in 1.0%, and such a form of another defect in 2.4%. That test covered only neutral states. r²SCAN+rVV10 relaxed the lowest few at each charge in the main cell of 75 sites at Γ, and HSE06, which has no dispersion here, relaxed the lowest few of those, and each charge's shape at the next. r²SCAN+rVV10 also tried HSE06's lowest. rev-vdW-DF2 relaxed only r²SCAN+rVV10's lowest, or failing that HSE06's. Each of these three functionals has its own lattice, which is held. Forces were brought under 0.025 eV/Å. The charges from −2 to +2 were tried. The screened hybrid is a single point on HSE06's structure. It is r²SCAN with a share of exact exchange that follows the sheet's calculated screening, from 6% at short range to 100% at long range. Spin–orbit coupling is only in the values that name it, which are single points with any moment along the normal. Each listed charge's lowest state in the main cell was tested by our DFT code's search for lower electronic states. A charged cell is corrected to a lone defect by our own form of the dielectric-slab correction (after Komsa and others, Phys. Rev. X 4, 031044), with r²SCAN+rVV10's static polarisabilities and the far atoms' potentials.", "lab_check_and_known_error": "This kind missed its lab check for levels, sites and ionisation energies, and passed it for the type of doping. The levels were measured by tunnelling in Mo and W dichalcogenides on substrates, while these sheets are free, and are themselves uncertain by 0.1 to 0.35 eV. With spin–orbit shifts added, HSE06's one-electron levels missed 21 measured depths by 0.30 eV on average (14% of the gap, against a mark of 10%), mostly by being shallower, and ordered 87% of clearly different pairs rightly. Its charge transition levels missed 12 by 0.29 eV (15%), the screened hybrid's by 0.27 (14%), and both ordered only 55% rightly. HSE06 had the measured type of doping in 24 of 26 cases, and the site, shape or spin in 10 of 14, some of them measured on thicker crystals, and two hosts' ionisation energies missed by 3% on average. Before doubtful measurements were set aside those were 25 of 29, 10 of 15 and, for three hosts, 6%. No formation energy was checked against a measurement. In r²SCAN+rVV10, and mostly in Mo and W dichalcogenides, a cell about twice as large moved formation energies and levels by 0.02 eV on average (under 1% of the mean energy or gap), though a shallow carrier's can move by 0.2. In that functional VASP repeated 49 formation energies to 0.02 eV on average (0.7% of their mean size), and 99 levels to under 0.01 eV (0.3% of the gap). In 59 cases from across this kind, a search with three times the starts found an HSE06 state that was over 0.1 eV lower (4% of a typical gap) at 10 of 195 charges, by up to 0.85 eV, though at none in a Mo or W dichalcogenide.", "definitions": "A defect counts as named while its guests stay near their sites and no other atom leaves its own by most of a bond. Other defects of the same atoms, such as swaps, weren't searched in full. Charge transition levels are thermodynamic, between the lowest shapes and spins found at each charge, and include the weakly screened energy of charging a sheet in vacuum. Of the band gaps, only the screened hybrid's and G₀W₀'s have that energy too, so a level just beyond another method's edge (a negative depth) can be inside a free sheet's gap. The screened hybrid's depths can be a few tenths of an eV too large, as its gap is mostly wider than G₀W₀'s and lacks spin–orbit coupling. A substrate or a dielectric would narrow the gap, and make donors and acceptors shallower. A carrier spreads over the cell if its mean weight on the outer half of the atoms is over 60% of that on all. A charge that is only such a carrier isn't counted, and a method that doesn't hold a charge has no value for its levels. A defect that is positive at mid-gap acts as a donor, and one that is negative as an acceptor, while a neutral one may still be a deep trap. There two charges are given where a level lies within 0.1 eV, and a neutral defect's spread carrier counts as given up. The screening length is 2π times the in-plane polarisability. One-electron levels are Kohn–Sham eigenvalues above that method's valence band, aligned by the far atoms with no charge correction. They're among the ten bands on either side of the last filled one, less those that spread over the cell. Without spin or spin–orbit coupling each holds two electrons. HSE06's solid reservoirs have r²SCAN+rVV10's cells, which are scaled to its own minimum unless they hold layers, chains or molecules. In a limit that is rich in one of the host's elements, the monolayer sets the other's, and no further compound is considered. A method in which the monolayer is unstable against its elements has no such limits. Heights count from the bent sheet, and nearest atoms are in Å from the defect's middle, with z along the normal. Moments are Hirshfeld's. A small v is a vacancy.", "notes": ["HSE06 suits metals poorly, so its formation energies that rest on metallic Pt are less sure, though the levels don't rest on that. In HSE06, r²SCAN+rVV10 and rev-vdW-DF2 that metal has a cohesion of about 4.9, 6.1 and 5.9 eV an atom.", "HSE06 suits metals poorly, so its formation energies that rest on metallic vanadium are less sure, though the levels don't rest on that. In HSE06, r²SCAN+rVV10 and rev-vdW-DF2 that metal has a cohesion of about 3.5, 4.9 and 5.6 eV an atom.", "V_Pt–v_Se(+2) fits the model of its charge poorly, so its correction is less sure.", "V_Pt–v_Se(+2) ended with other moments in rev-vdW-DF2 than it started with.", "V_Pt–v_Se(+1) has another spin within 0.05 eV in HSE06, so its spin is undecided.", "V_Pt–v_Se(0) has opposed moments in HSE06, which favours them, so it may be a broken-symmetry stand-in for the true spin state. Its largest moment is 1.9 μB there, and 1.2 in r²SCAN+rVV10.", "V_Pt–v_Se(-1) has opposed moments in HSE06, which favours them, so it may be a broken-symmetry stand-in for the true spin state. Its largest moment is 2.0 μB there, and 1.9 in r²SCAN+rVV10.", "In HSE06 the level to the charge -2 lies well inside the conduction band, and isn't listed."], "host_values": {"lattice_constants_Å": {"HSE06": [3.692], "r²SCAN+rVV10": [3.684], "rev-vdW-DF2": [3.719]}, "bonds_in_HSE06_Å": {"Pt–Se": [2.5]}, "band_gap_eV": {"HSE06": 1.98, "screened hybrid": 2.47, "r²SCAN+rVV10": 1.57, "rev-vdW-DF2": 1.3, "r²SCAN+rVV10 with spin–orbit coupling": 1.4, "G₀W₀ from r²SCAN, on HSE06's structure": 2.35}, "valence_band_from_the_vacuum_eV": {"HSE06": -6.13, "screened hybrid": -6.44, "r²SCAN+rVV10": -5.95, "rev-vdW-DF2": -5.86, "r²SCAN+rVV10 with spin–orbit coupling": -5.75}, "static_screening_length_in_r²SCAN+rVV10_Å": 45.9, "formation_energy_eV_per_formula_unit": {"HSE06": -1.55, "r²SCAN+rVV10": -1.06, "rev-vdW-DF2": -0.88}}, "formation_energy_when_neutral_eV": {"caution": "Some of these results are doubtful; see the notes after them.", "from non-magnetic bcc V, fcc Pt and solid Se (P3_121)": {"HSE06": 0.81, "r²SCAN+rVV10": 0.96, "rev-vdW-DF2": 1.11}, "on the two limits": "They are lower bounds, since a guest's own compounds with the host's elements may form first, which can raise them by several eV.", "Pt-rich, with V from non-magnetic bcc V": {"HSE06": 0.03, "r²SCAN+rVV10": 0.43, "rev-vdW-DF2": 0.68}, "Se-rich, with V from non-magnetic bcc V": {"HSE06": -0.74, "r²SCAN+rVV10": -0.1, "rev-vdW-DF2": 0.24}, "notes_on_the_results": {"caution": ["The defect overlaps its images, so this value depends on the cell's size. In r²SCAN+rVV10 it moves by +0.18 eV from Γ to the zone's boundary."]}}, "energy_to_part_it_into_its_two_neutral_defects_eV": {"HSE06": 0.56, "r²SCAN+rVV10": 0.41, "rev-vdW-DF2": 0.39}, "charge_with_the_Fermi_level_at_mid_gap": {"HSE06": "0", "screened hybrid": "0", "r²SCAN+rVV10": "0", "rev-vdW-DF2": "0"}, "charges_stable_within_the_gap": {"HSE06": [1, 0, -1], "screened hybrid": [1, 0, -1]}, "charge_transition_levels": [{"transition": "(+2/+1)", "from_the_vacuum_eV": {"HSE06": -6.47, "screened hybrid": -6.53, "r²SCAN+rVV10": -6.54, "rev-vdW-DF2": -6.42, "r²SCAN+rVV10 with spin–orbit coupling": -6.51}, "above_the_valence_band_eV": {"HSE06": -0.34, "screened hybrid": -0.09, "r²SCAN+rVV10": -0.59, "rev-vdW-DF2": -0.56, "r²SCAN+rVV10 with spin–orbit coupling": -0.76}, "below_the_conduction_band_eV": {"HSE06": 2.32, "screened hybrid": 2.56, "r²SCAN+rVV10": 2.16, "rev-vdW-DF2": 1.87, "r²SCAN+rVV10 with spin–orbit coupling": 2.15}}, {"transition": "(+1/0)", "from_the_vacuum_eV": {"HSE06": -5.63, "screened hybrid": -5.45, "r²SCAN+rVV10": -5.58, "rev-vdW-DF2": -5.61, "r²SCAN+rVV10 with spin–orbit coupling": -5.56}, "above_the_valence_band_eV": {"HSE06": 0.5, "screened hybrid": 1.0, "r²SCAN+rVV10": 0.37, "rev-vdW-DF2": 0.25, "r²SCAN+rVV10 with spin–orbit coupling": 0.19}, "below_the_conduction_band_eV": {"HSE06": 1.47, "screened hybrid": 1.48, "r²SCAN+rVV10": 1.2, "rev-vdW-DF2": 1.05, "r²SCAN+rVV10 with spin–orbit coupling": 1.2}}, {"transition": "(0/-1)", "from_the_vacuum_eV": {"HSE06": -4.94, "screened hybrid": -4.94, "r²SCAN+rVV10": -4.64, "rev-vdW-DF2": -4.44, "r²SCAN+rVV10 with spin–orbit coupling": -4.64}, "above_the_valence_band_eV": {"HSE06": 1.19, "screened hybrid": 1.5, "r²SCAN+rVV10": 1.31, "rev-vdW-DF2": 1.43, "r²SCAN+rVV10 with spin–orbit coupling": 1.11}, "below_the_conduction_band_eV": {"HSE06": 0.79, "screened hybrid": 0.97, "r²SCAN+rVV10": 0.26, "rev-vdW-DF2": -0.12, "r²SCAN+rVV10 with spin–orbit coupling": 0.29}}], "agreement_of_the_methods": "HSE06, r²SCAN+rVV10 and rev-vdW-DF2 agree on the sign of the formation energy from the elements, and span 0.30 eV, or 27% of the largest. HSE06, screened hybrid, r²SCAN+rVV10 and rev-vdW-DF2 agree on its charge at mid-gap. From the vacuum, the 4 functionals' (+2/+1) levels span 0.12 eV, or 6% of HSE06's gap. From the vacuum, the 4 functionals' (+1/0) levels span 0.18 eV, or 9% of HSE06's gap. From the vacuum, the 4 functionals' (0/-1) levels span 0.50 eV, or 25% of HSE06's gap.", "states": [{"charge": 2, "method": "HSE06", "net_spin_μB": 1, "structure": "One V lies 0.26 Å along the normal and 0.58 Å sideways from a site of Pt, with 5 Se at 2.31, 2.47 (×2) and 2.53 (×2) Å and 2 Pt at 3.18 Å. A site of Se is empty, and around it Pt–Pt is 3.67 Å, against 3.69 Å in the perfect sheet. The two sites are 2.50 Å apart.", "largest_moments_μB": ["V 1.30", "Se -0.10", "Se -0.06", "Se -0.06"], "Bader_charges_e": ["V +1.43"], "one_electron_levels_in_the_gap_eV": {"HSE06": ["0.83: up, empty, 62% on Se, 35% on Pt", "1.45: up, empty, 57% on Se, 41% on Pt", "1.50: up, empty, 45% on Se, 36% on V, 19% on Pt", "1.77: up, empty, 44% on Se, 35% on V, 21% on Pt", "1.96: up, empty, 50% on Se, 28% on Pt, 21% on V", "0.84: down, empty, 63% on Se, 36% on Pt", "1.45: down, empty, 57% on Se, 41% on Pt", "1.83: down, empty, 53% on Se, 32% on Pt, 15% on V"], "r²SCAN+rVV10 with spin–orbit coupling": ["0.27 (×2): empty", "0.81 (×2): empty", "0.87: empty", "1.08: empty", "1.20: empty", "1.30: empty", "1.34: empty"]}, "charge_correction_eV": 2.85, "nearest_atoms": ["V 0.00 -1.36 -0.30", "Se 0.00 -3.18 -1.72", "Se 1.74 0.23 -1.22", "Se -1.74 0.23 -1.22", "Se 1.79 -1.88 1.31", "Se -1.79 -1.88 1.31", "Pt -1.83 2.42 -0.03", "Pt 1.84 2.42 -0.03", "Pt -1.82 -3.97 -0.10", "Pt 1.82 -3.97 -0.10", "Se 0.00 3.48 -1.31", "Se 3.62 1.35 1.31", "Se -3.62 1.35 1.31", "Se -1.83 4.50 1.28", "Se 1.83 4.50 1.28", "Pt 3.65 -0.79 0.03", "Pt -3.65 -0.79 0.02"], "next_states_found": [{"higher_by_eV": {"HSE06": 0.56}, "net_spin_μB": 3, "structure": "One V lies 0.27 Å along the normal and 0.60 Å sideways from a site of Pt, with 5 Se at 2.32, 2.45, 2.47, 2.49 and 2.51 Å and 2 Pt at 3.16 and 3.21 Å. A site of Se is empty, and around it Pt–Pt is 3.54 Å, against 3.69 Å in the perfect sheet. The two sites are 2.50 Å apart."}]}, {"charge": 1, "method": "HSE06", "net_spin_μB": 2, "structure": "One V lies 0.28 Å along the normal and 0.55 Å sideways from a site of Pt, with 5 Se at 2.32, 2.47 (×2) and 2.52 (×2) Å and 2 Pt at 3.21 Å. A site of Se is empty, and around it Pt–Pt is 3.58 Å, against 3.69 Å in the perfect sheet. The two sites are 2.50 Å apart.", "largest_moments_μB": ["V 1.34", "Se 0.19", "Pt 0.17", "Se 0.17", "Pt 0.16", "Se -0.09", "Se -0.05"], "Bader_charges_e": ["V +1.44"], "one_electron_levels_in_the_gap_eV": {"HSE06": ["0.45: up, filled, 64% on Se, 33% on Pt", "1.29: up, empty, 57% on Se, 42% on Pt", "1.57: up, empty, 44% on Se, 36% on V, 20% on Pt", "1.77: up, empty, 44% on Se, 34% on V, 22% on Pt", "1.90: up, empty, 47% on Se, 28% on V, 25% on Pt", "1.17: down, empty, 59% on Se, 38% on Pt", "1.79: down, empty, 57% on Se, 41% on Pt", "1.88: down, empty, 54% on Se, 34% on Pt, 12% on V"], "r²SCAN+rVV10 with spin–orbit coupling": ["0.21: filled", "0.55: empty", "0.82: empty", "0.92: empty", "1.10: empty", "1.13: empty", "1.25: empty", "1.29: empty", "1.34: empty"]}, "charge_correction_eV": 0.71, "nearest_atoms": ["V 0.00 -1.34 -0.32", "Se 0.00 -3.20 -1.72", "Se 1.74 0.22 -1.25", "Se -1.74 0.23 -1.25", "Se 1.79 -1.88 1.30", "Se -1.79 -1.88 1.30", "Pt 1.79 2.41 -0.04", "Pt -1.79 2.41 -0.04", "Pt -1.82 -3.98 -0.10", "Pt 1.82 -3.98 -0.10", "Se 0.00 3.48 -1.33", "Se -3.60 1.34 1.31", "Se 3.60 1.34 1.30", "Pt 3.64 -0.80 0.01", "Pt -3.64 -0.80 0.01", "Se -1.82 4.50 1.27", "Se 1.82 4.50 1.27"], "next_states_found": [{"higher_by_eV": {"HSE06": 0.01}, "net_spin_μB": 0, "structure": "One V lies 0.28 Å along the normal and 0.56 Å sideways from a site of Pt, with 5 Se at 2.32, 2.47 (×2) and 2.51 (×2) Å and 2 Pt at 3.21 Å. A site of Se is empty, and around it Pt–Pt is 3.58 Å, against 3.69 Å in the perfect sheet. The two sites are 2.50 Å apart. Its moments are opposed (a broken-symmetry state), so this isn't a true gap between multiplets."}]}, {"charge": 0, "method": "HSE06", "net_spin_μB": 1, "structure": "One V lies 0.21 Å along the normal and 0.26 Å sideways from a site of Pt, with 5 Se at 2.45, 2.51, 2.54 (×2) and 2.61 Å and 1 Pt at 3.41 Å. A site of Se is empty, and around it Pt–Pt is 3.63 Å, against 3.69 Å in the perfect sheet. The two sites are 2.50 Å apart.", "largest_moments_μB": ["V 1.93", "Se -0.19", "Pt -0.19", "Se -0.16", "Pt -0.15", "Se -0.06"], "Bader_charges_e": ["V +1.42"], "one_electron_levels_in_the_gap_eV": {"HSE06": ["0.19: up, filled, 70% on Se, 16% on V, 14% on Pt", "1.15: up, empty, 58% on Se, 37% on Pt, 5% on V", "1.83: up, empty, 56% on Se, 41% on Pt", "0.48: down, filled, 65% on Se, 32% on Pt", "1.32: down, empty, 57% on Se, 42% on Pt"], "r²SCAN+rVV10 with spin–orbit coupling": ["0.04: filled", "0.43: filled", "0.49: filled", "0.97: empty", "1.09: empty", "1.14: empty", "1.21: empty", "1.28: empty", "1.34 (×2): empty"]}, "nearest_atoms": ["V -0.06 -1.18 -0.25", "Se 0.10 -3.26 -1.53", "Se 1.86 0.12 -1.29", "Se 1.87 -2.06 1.26", "Pt 1.87 2.26 -0.06", "Se -1.80 -2.01 1.35", "Se -1.85 0.17 -1.43", "Pt -1.77 2.26 -0.10", "Se 0.06 3.32 -1.35", "Pt -1.76 -4.13 -0.05", "Pt -3.61 -0.94 -0.02", "Pt 1.91 -4.18 -0.07", "Se 3.66 1.18 1.28", "Se -3.56 1.19 1.27", "Se -1.75 4.34 1.26", "Pt 3.71 -0.96 -0.01", "Se 1.88 4.35 1.27"], "next_states_found": [{"higher_by_eV": {"HSE06": 0.02}, "net_spin_μB": 1, "structure": "One V lies 0.28 Å along the normal and 0.54 Å sideways from a site of Pt, with 5 Se at 2.33, 2.48 (×2) and 2.50 (×2) Å and 2 Pt at 3.22 Å. A site of Se is empty, and around it Pt–Pt is 3.59 Å, against 3.69 Å in the perfect sheet. The two sites are 2.50 Å apart. Its moments are opposed (a broken-symmetry state), so this isn't a true gap between multiplets."}, {"higher_by_eV": {"HSE06": 0.14}, "net_spin_μB": 3, "structure": "One V lies 0.27 Å along the normal and 0.56 Å sideways from a site of Pt, with 5 Se at 2.33, 2.48 (×2) and 2.50 (×2) Å and 2 Pt at 3.21 Å. A site of Se is empty, and around it Pt–Pt is 3.65 Å, against 3.69 Å in the perfect sheet. The two sites are 2.50 Å apart."}]}, {"charge": -1, "method": "HSE06", "net_spin_μB": 2, "structure": "One V lies 0.18 Å along the normal and 0.18 Å sideways from a site of Pt, with 5 Se at 2.48, 2.51, 2.53 (×2) and 2.62 Å. A site of Se is empty, and around it Pt–Pt is 3.63 Å, against 3.69 Å in the perfect sheet. The two sites are 2.50 Å apart.", "largest_moments_μB": ["V 1.97", "Se -0.32", "Se 0.32", "Pt 0.31", "Pt -0.31"], "Bader_charges_e": ["V +1.43"], "one_electron_levels_in_the_gap_eV": {"HSE06": ["0.13: up, filled, 71% on Se, 17% on Pt, 12% on V", "0.53: up, filled, 66% on Se, 32% on Pt", "1.83: up, empty, 55% on Se, 42% on Pt", "0.06: down, filled, 85% on Se, 13% on Pt", "0.53: down, filled, 65% on Se, 33% on Pt", "1.81: down, empty, 56% on Se, 42% on Pt"], "r²SCAN+rVV10 with spin–orbit coupling": ["0.04: filled", "0.31: filled", "0.38: filled", "0.46: filled", "0.52: filled", "1.18: empty", "1.25 (×2): empty"]}, "charge_correction_eV": 0.76, "nearest_atoms": ["V -0.06 -1.13 -0.23", "Se 1.87 -2.07 1.27", "Se 0.07 -3.28 -1.46", "Se 1.88 0.08 -1.32", "Se -1.85 0.12 -1.46", "Pt 1.87 2.20 -0.07", "Se -1.81 -2.06 1.35", "Pt -1.76 2.20 -0.11", "Se 0.06 3.25 -1.34", "Pt -1.77 -4.19 -0.02", "Pt -3.61 -0.99 -0.04", "Se 3.68 1.13 1.26", "Se -3.57 1.14 1.24", "Se -1.76 4.28 1.24", "Pt 1.90 -4.21 -0.04", "Se 1.89 4.30 1.25", "Pt 3.71 -1.00 -0.02"], "next_states_found": [{"higher_by_eV": {"HSE06": 0.51}, "net_spin_μB": 0, "structure": "One V lies 0.11 Å along the normal and 0.13 Å sideways from a site of Pt, with 5 Se at 2.49 (×2), 2.54 (×2) and 2.60 Å. A site of Se is empty, and around it Pt–Pt is 3.62 Å, against 3.69 Å in the perfect sheet. The two sites are 2.50 Å apart. Its moments are opposed (a broken-symmetry state), so this isn't a true gap between multiplets."}]}], "lowest_neutral_shapes_of_the_search": [{"method": "r²SCAN+rVV10, roughly, in the small cell", "above_the_lowest_eV": 0.0, "net_spin_μB": 1, "structure": "One V lies 0.26 Å along the normal and 0.53 Å sideways from a site of Pt, with 5 Se at 2.33, 2.49 (×3) and 2.52 Å and 2 Pt at 3.23 Å. A site of Se is empty, and around it Pt–Pt is 3.56 Å, against 3.68 Å in the perfect sheet. The two sites are 2.51 Å apart."}, {"method": "r²SCAN+rVV10, roughly, in the small cell", "above_the_lowest_eV": 1.08, "net_spin_μB": 5, "structure": "One V lies 0.13 Å along the normal and 0.28 Å sideways from a site of Pt, with 5 Se at 2.42, 2.51, 2.53, 2.57 and 2.60 Å and 1 Pt at 3.37 Å. A site of Se is empty, and around it Pt–Pt is 3.65 Å, against 3.68 Å in the perfect sheet. The two sites are 2.51 Å apart."}], "run_times": ["r²SCAN+rVV10 single point in our DFT code (36 atoms): 16 s on 4 vCPUs (AMD EPYC).", "r²SCAN+rVV10 rough relaxations of the search, up to eight in turn, in our DFT code, 16 runs (35 atoms): 150 to 1,469 s each on 4 vCPUs (AMD EPYC 9755).", "relaxations with a learned potential, and not DFT (35 atoms): 11 s on one shared H100.", "r²SCAN+rVV10 single point in our DFT code, 7 runs (74 to 75 atoms): 33 to 296 s each on 16 vCPUs (AMD EPYC, AMD EPYC 9755).", "r²SCAN+rVV10 relaxation in our DFT code, 11 runs (74 atoms): 246 to 701 s each on 16 vCPUs (AMD EPYC 9755).", "HSE06 single point in our DFT code (75 atoms): 15 s on one H200.", "HSE06 relaxation in our DFT code, 19 runs (74 atoms): 16 to 49 s each on one H100.", "HSE06 search for a lower electronic state in our DFT code, 7 runs (74 atoms): 35 to 59 s each on one H100.", "r²SCAN+rVV10 search for a lower electronic state in our DFT code, 5 runs (74 atoms): 410 to 775 s each on 16 vCPUs (AMD EPYC 9755).", "screened hybrid single point in our DFT code (75 atoms): 23 s on one H200.", "screened hybrid single point with a search for a lower electronic state in our DFT code, 5 runs (74 atoms): 88 to 134 s each on one H100.", "rev-vdW-DF2 single point in our DFT code (75 atoms): 21 s on 16 vCPUs (AMD EPYC).", "rev-vdW-DF2 relaxation with a search for a lower electronic state in our DFT code, 5 runs (74 atoms): 248 to 393 s each on 16 vCPUs (AMD EPYC 9755).", "r²SCAN+rVV10 spin–orbit single point in our DFT code (75 atoms): 12 s on one H100.", "r²SCAN+rVV10 spin–orbit single point with a search for a lower electronic state in our DFT code, 5 runs (74 atoms): 30 to 46 s each on one H100."]}